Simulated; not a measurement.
{"formula": "Ba2CePaN4", "space_group": "P2/m", "property": "relaxed structure and formation energy", "method": {"name": "r²SCAN", "program": "dft", "known_error": "On compounds of Pa to Cm in our tests, with or without rVV10, it missed over 50 measured formation enthalpies by 0.07 to 0.08 eV per atom and 147 volumes by 2.2% on average. Its competing phases and elements may have used any of our builds. Put on one zero, their energies agreed within 0.13 meV per atom in nine of ten, but about one magnetic run in fifty ended in another state."}, "notes": ["A learned potential took the relaxation's first steps, and DFT finished it. No distortion of lower symmetry was looked for, except any that an order of spins or orbitals brings, so the crystal may be unstable against one.", "The values with spin–orbit coupling rest on a further run, with no atom moved and the spins started along c. All the others leave it out. With Pa to Cm we haven't tested the coupling's effect on the formation energy against measurement, and it can differ much between functionals and between programs.", "The hull is built from a list of measured and predicted phases of these elements, in the same method. Most of those were relaxed by a learned potential and then loosely by DFT, which in a few left the potential's cell as it was.", "In our tests the cohesive energies of Th to Cm missed by up to 1 eV per atom.", "The states at the Fermi level are averaged over about 0.1 eV.", "A label such as Ba1 counts that element's sites, in the structure's order.", "The formation energy is relative to bcc Ba, fcc Ce, tetragonal Pa and N₂ molecules.", "Our list of phases has no other structure of this formula, so none was compared.", "Few compounds of Pa have been made, so a missing competing phase is likelier than usual.", "r²SCAN leaves the 4f electron of trivalent Ce at the Fermi level, which can make an insulator a metal. A partly filled 4f shell has several states in r²SCAN, and a calculation can end in one that is up to 0.1 eV per atom above the lowest.", "Protactinium has no stable isotope, so this crystal is radioactive.", "DFT can miss strong correlation in the 5f bands of protactinium, so the real states at the Fermi level may be quite different."], "caution": "Some of these results are doubtful; see the notes after them.", "values": {"formation_energy_eV_per_atom": -1.417, "energy_above_hull_meV_per_atom": 3, "cohesive_energy_eV_per_atom": 5.61, "band_gap_eV": 0.0, "states_at_fermi_level_per_eV_per_atom": 0.46, "unenhanced_sommerfeld_coefficient_mJ_per_K2_per_mol_of_atoms": 1.09, "density_g_per_cm3": 7.9, "volume_Å3_per_atom": 18.44, "magnetic_order": "ferromagnetic", "kind_of_order_is_decided_in_this_method": false, "net_moment_μB_per_formula_unit": 0.31, "formation_energy_with_spin_orbit_eV_per_atom": -1.431, "band_gap_with_spin_orbit_eV": 0.0, "states_at_fermi_level_with_spin_orbit_per_eV_per_atom": 0.48, "dimensions_of_bonding": 3, "is_polar": false, "nearest_neighbours_Å": {"Pa–N": 2.31, "Ce–N": 2.45, "Ba–N": 2.88}, "neighbours": {"Ba1": "6 N (4 at 2.97 and 2 at 3.01 Å) [BaN₆ octahedron, angles 76 to 104°]", "Ba2": "6 N (2 at 2.88 and 4 at 2.91 Å) [BaN₆ octahedron, angles 74 to 106°]", "Ce": "6 N (4 at 2.45 and 2 at 2.47 Å), 4 Pa at 3.65 Å and 2 Ce at 3.65 Å [CeN₆ octahedron, angles 78 to 102°]", "Pa": "6 N (2 at 2.31 and 4 at 2.37 Å), 4 Ce at 3.65 Å and 2 Pa at 3.65 Å [PaN₆ octahedron, angles 79 to 101°]", "N1": "1 Pa at 2.31 Å, 2 Ce at 2.45 Å and 3 Ba (2 at 2.91 and 1 at 3.01 Å)", "N2": "2 Pa at 2.37 Å, 1 Ce at 2.47 Å and 3 Ba (1 at 2.88 and 2 at 2.97 Å)"}, "shortest_distances_of_other_pairs_Å": {"Ba–Ba": 3.65, "Ba–Ce": 3.83, "Ba–Pa": 3.83}, "lowest_mixture_of_other_formulas": [{"formula": "Ba3CePa2N6", "space_group": "C2/m", "share_of_atoms": 0.75, "formation_energy_eV_per_atom": -1.468, "structure_is_from": "Alexandria"}, {"formula": "BaCeN2", "space_group": "P6_3/mmc", "share_of_atoms": 0.25, "formation_energy_eV_per_atom": -1.277, "structure_is_from": "the Materials Project"}], "energy_above_that_mixture_meV_per_atom": 3}, "structure": {"cell": {"a": 6.319, "b": 3.653, "c": 6.727, "beta": 108.2}, "sites": [["Ba", "1a", 0, 0, 0], ["Ba", "1e", 0.5, 0.5, 0], ["Ce", "1f", 0, 0.5, 0.5], ["Pa", "1g", 0.5, 0, 0.5], ["N", "2m", 0.2425, 0, 0.6792], ["N", "2n", 0.2857, 0.5, 0.3202]], "relaxed_in": "r²SCAN", "before_relaxation": {"source": "a calculated one from the Alexandria database", "space_group": "P2/m", "cell": {"a": 6.364, "b": 3.671, "c": 6.766, "beta": 108.34}, "sites": [["Ba", "1a", 0, 0, 0], ["Ba", "1e", 0.5, 0.5, 0], ["Ce", "1f", 0, 0.5, 0.5], ["Pa", "1g", 0.5, 0, 0.5], ["N", "2m", 0.2409, 0, 0.6763], ["N", "2n", 0.2866, 0.5, 0.3228]]}}, "notes_on_the_results": {"notes": ["Through its 6 N, Ba1 shares edges with 6 Ba, 4 Ce and 2 Pa, and corners with 6 Pa. Through its 6 N, Ba2 shares edges with 6 Ba, 2 Ce and 4 Pa, and corners with 6 Ce. Through its 6 N, Ce shares edges with 6 Ba, 2 Ce and 4 Pa, and corners with 6 Ba. Through its 6 N, Pa shares edges with 6 Ba, 4 Ce and 2 Pa, and corners with 6 Ba.", "The magnetic order is undecided, since the lowest states are too close to rank with confidence. DFT often gives a metal weak moments that the real one lacks, so this one's may not be real."]}, "run_times": {"relaxation_and_ground_state": ["The learned potential PET-MAD, first guess at the structure, which DFT may not use (8 atoms): 15 s on 4 vCPUs (AMD EPYC).", "r²SCAN single point, 8 runs (8 atoms): from 17 s (240 k-points, light settings) to 39 s (240 k-points, spin-polarised, light settings) on 4 vCPUs (Intel Xeon), summing to 3.9 min.", "r²SCAN single point, 10 runs: from 13 s (8 atoms, 616 k-points) to 32 s (16 atoms, 120 k-points, spin-polarised, light settings) on 16 vCPUs (Intel Xeon), summing to 3.3 min.", "r²SCAN relaxation, 2 runs (8 atoms, 250 k-points): 12 s (4 steps) and 18 s (spin-polarised, 5 steps) on 16 vCPUs (Intel Xeon).", "r²SCAN single point with band energies (8 atoms, 616 k-points, bands at 420 k-points, spin-polarised): 44 s on 16 vCPUs (Intel Xeon).", "r²SCAN single point with density of states (8 atoms, 128 k-points, 1,024-point k-mesh for the density of states, spin-polarised): 12 s on 16 vCPUs (Intel Xeon).", "r²SCAN+SOC single point with density of states (8 atoms, 128 k-points, 1,024-point k-mesh for the density of states): 58 s on 16 vCPUs (Intel Xeon).", "Together these used 1.8 vCPU-hours."]}}